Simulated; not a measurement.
{"formula": "Cu2BeGeS4", "space_group": "I-42m", "property": "Seebeck coefficient against doping and temperature", "of": {"carriers": "electrons"}, "method": {"name": "Boltzmann equation at a constant relaxation time, on HSE06's bands with spin–orbit coupling, as our own script fitted them to its levels and r²SCAN's", "program": "The DFT code and BoltzTraP2 26.3.1", "known_error": "In our tests on 16 doped crystals with gaps under 1 eV in r²SCAN, it missed 66 measured coefficients by 20 μV/K in the median, and nine in ten by under 70."}, "notes": ["BoltzTraP2 interpolated the bands from 218 k-points that symmetry leaves distinct, and misses further points near the edges by about 1 meV.", "Each mass is that of one parabolic band with as many electrons and the same conductivity or Seebeck coefficient.", "The values without an axis are for grains of all orientations side by side.", "While one sign of carrier conducts, the coefficient depends on how the relaxation time changes with energy, and not on its length. The second set of values has scattering in proportion to the density of states, which in doped crystals missed measurements by more, nearly always falling short, and sometimes had the wrong sign.", "Doping only moves the Fermi level in the static crystal's bands, which is crude at 10²¹ per cm³. Phonon drag and polarons are left out, and whether the crystal can be so doped or so heated isn't calculated.", "The remaining notes are on the crystal's structure and ground state.", "r²SCAN puts Cu's and Ag's filled d levels too high, so such a compound's gap is typically 0.6 to 1.1 eV too narrow, and can close."], "values": {"net_doping_per_cm3": [1e+18, 1e+19, 1e+20, 1e+21], "seebeck_coefficient_microvolt_per_K": {"300 K": [-459, -266, -112, -28], "600 K": [-567, -371, -190, -61], "900 K": [-630, -433, -243, -96]}, "seebeck_coefficient_with_scattering_by_density_of_states_microvolt_per_K": {"300 K": [-393, -203, -55, -8], "600 K": [-491, -296, -121, -17], "900 K": [-553, -356, -170, -33]}, "seebeck_coefficient_by_axis_microvolt_per_K": {"a": {"300 K": [-462, -269, -115, -29], "600 K": [-572, -376, -194, -63], "900 K": [-636, -438, -248, -98]}, "c": {"300 K": [-441, -248, -87, -8], "600 K": [-528, -331, -145, -18], "900 K": [-577, -380, -188, -39]}}, "conductivity_over_relaxation_time_1e18_per_ohm_m_s": {"300 K": [0.064, 0.63, 5.8, 41], "600 K": [0.057, 0.56, 5.3, 39], "900 K": [0.05, 0.5, 4.8, 37]}, "conductivity_over_relaxation_time_by_axis_1e18_per_ohm_m_s": {"a": {"300 K": [0.082, 0.81, 7.7, 58], "600 K": [0.075, 0.75, 7.2, 56], "900 K": [0.068, 0.68, 6.6, 53]}, "c": {"300 K": [0.027, 0.27, 2.1, 5.7], "600 K": [0.019, 0.19, 1.6, 5.4], "900 K": [0.014, 0.14, 1.2, 5.0]}}, "undoped_seebeck_coefficient_microvolt_per_K": {"900 K": -223}, "undoped_seebeck_coefficient_with_scattering_by_density_of_states_microvolt_per_K": {"900 K": -531}, "undoped_seebeck_coefficient_by_axis_microvolt_per_K": {"a": {"900 K": -373}, "c": {"900 K": 444}}, "undoped_conductivity_over_relaxation_time_1e18_per_ohm_m_s": {"900 K": 0.00074}, "undoped_conductivity_over_relaxation_time_by_axis_1e18_per_ohm_m_s": {"a": {"900 K": 0.0009}, "c": {"900 K": 0.00041}}, "undoped_carriers_of_each_sign_per_cm3": {"900 K": 9100000000000000.0}, "fermi_level_above_the_conduction_band_bottom_eV": {"300 K": [-0.07, -0.01, 0.09, 0.33], "600 K": [-0.21, -0.08, 0.06, 0.32], "900 K": [-0.37, -0.19, 0.01, 0.3]}, "conductivity_mass_in_electron_masses": {"300 K": [0.44, 0.45, 0.48, 0.7], "600 K": [0.5, 0.5, 0.53, 0.72], "900 K": [0.56, 0.56, 0.59, 0.76]}, "seebeck_mass_in_electron_masses": {"300 K": [0.76, 0.77, 0.89, 0.95], "600 K": [0.88, 0.89, 0.94, 1.0], "900 K": [0.96, 0.97, 0.99, 1.1]}, "highest_power_factor_over_relaxation_time_1e10_W_per_m_K2_s": {"300 K": 7.4, "600 K": 21, "900 K": 36}, "doping_at_that_power_factor_per_cm3": {"300 K": 2e+20, "600 K": 2e+20, "900 K": 4e+20}, "seebeck_coefficient_at_that_power_factor_microvolt_per_K": {"300 K": -93, "600 K": -136, "900 K": -142}, "with_a_coefficient_of_at_least_100_microvolt_per_K": {"highest_power_factor_over_relaxation_time_1e10_W_per_m_K2_s": {"300 K": 7.4}, "doping_at_that_power_factor_per_cm3": {"300 K": 1e+20}, "seebeck_coefficient_at_that_power_factor_microvolt_per_K": {"300 K": -101}}, "gap_of_these_bands_eV": 1.53}, "structure": {"cell": {"a": 5.072, "c": 10.663}, "sites": [["Cu", "4d", 0, 0.5, 0.25], ["Be", "2a", 0, 0, 0], ["Ge", "2b", 0, 0, 0.5], ["S", "8i", 0.2398, 0.2398, 0.1198]], "relaxed_in": "r²SCAN", "starting_structure": "a calculated one, made by putting other elements into a structure from the Materials Project or the Crystallography Open Database and relaxing it with the learned potential PET-OMat"}, "ground_state": {"method": "r²SCAN", "program": "dft", "energy_above_hull_meV_per_atom": 26, "magnetic_order": "none"}, "notes_on_the_results": {"notes": ["The bands are r²SCAN's, corrected by a fit to HSE06's own levels at 55 k-points. Near the edges the fit misses a point that is left out of it by about 2 meV, on average.", "The bands have a gap of 1.53 eV, against a gap of 0.68 eV in r²SCAN with spin–orbit coupling.", "Within 0.3 eV of their bottom, the conduction bands have minima at the zone-boundary point k = (0.5, 0.5, 0) (2 valleys) and at Γ (one valley, 0.09 eV higher). Here k is in the reciprocal axes of the conventional cell. Valleys with a barrier of under 15 meV between them count as one.", "The undoped values hang on the gap, and the coefficient above all on the assumption that electrons and holes have the same relaxation time. At 900 K they hold only for a perfect crystal, since a real one's defects can outnumber so few carriers. At 300 and 600 K the gap is too wide for the sums to give them.", "The highest power factor is sought among the dopings of 10¹⁷ to 10²¹ per cm³ that give the coefficient the carriers' own sign, and leave the Fermi level within 0.5 eV of the gap. At 300 K its coefficient is under 100 μV/K in size, so the carriers' own conduction of heat would leave a poor thermoelectric."]}, "run_times": {"this_property": ["r²SCAN+SOC single point with band energies, 3 runs (8 atoms, 128 k-points): from 12 s (bands at 38 k-points) to 28 s (bands at 122 k-points) on 16 vCPUs (AMD EPYC), summing to 62 s.", "r²SCAN+SOC single point with band energies, 3 runs (8 atoms, 128 k-points): from 24 s (bands at 1 k-point) to 34 s (bands at 8 k-points) on 4 vCPUs (AMD EPYC), summing to 87 s.", "Gaussian-process model of a hybrid's correction to the bands, 3 runs: 3 s each on 4 vCPUs (AMD EPYC), summing to 9 s.", "HSE06+SOC single point with band energies, 2 runs (8 atoms, 32 k-points, light settings): 1.8 min (bands at 20 k-points) and 3.5 min (bands at 27 k-points) on 16 vCPUs (AMD EPYC).", "BoltzTraP2, band interpolation and Boltzmann transport (8 atoms, 10 bands, 218 irreducible k-points): 9 s on 4 vCPUs (AMD EPYC).", "BoltzTraP2, band interpolation and search for valleys (8 atoms, 10 bands, 218 irreducible k-points): 5 s on 4 vCPUs (AMD EPYC).", "Together these used 1.8 vCPU-hours."]}}